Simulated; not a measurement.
{"series": "P on S's site in different crystals", "what_changes": "the host, in order of its band gap", "about": "These values are gathered from the members' own records, and the series may have further members that aren't given here. A pair of members is compared in the methods that have both. The methods disagree on it if two put it in opposite orders, each by more than any stated margin, and it's otherwise too close to tell if one is within that margin. Signs are counted likewise. A percentage is null where the mean size is within the margin. Agreement between methods doesn't show that they're right.", "quantities": [{"quantity": "the donor level, at which it stops being positive, in eV below the conduction-band bottom", "methods_and_checks": ["Each member is one guest atom in a supercell at one k-point, corrected for the cell's size, and usually by a larger cell in r²SCAN, which in narrow gaps has four. With VASP its structures were searched for in PBEsol and relaxed in r²SCAN, with rVV10 where that is named. The hybrids HSE06 and DD-RSH-CAM, in our DFT code, start mainly from those and from each other's, and r²SCAN's levels are set against HSE06's band edges, so the three aren't independent. Spin–orbit coupling is left out. Where an element has several sites, members may be on different ones. A value that isn't settled is left out, and the members' own records have further doubts. On 104 measured levels r²SCAN was 14% of the gap off on average, which passed our mark. It missed on 3d metals on a site and in Ge. On 105 measured levels HSE06 was 13% of the gap off on average, which passed our mark. It missed on 3d metals on a site, on interstitials and in Ge. On 98 measured levels DD-RSH-CAM was 16% of the gap off on average, which passed our mark. It missed on 3d metals on a site, on interstitials, in Ge, on single acceptors, on interstitial hydrogen and on 3d metals. The tests of the method as it's run here weren't blind: the calculation, and our rules for which values count, were refined after results on those cases had been seen, though nothing was fitted to them. In earlier blind tests against measurement, all three passed our mark on hydrogen and missed it on single donors, and r²SCAN passed it on 3d metals and missed it on single acceptors. A level in the gap is never negative, so the tally of signs says nothing here."], "members": [{"member": "PbS (Fm-3m)", "note": "None was found in each method."}, {"member": "MoS2 (P6_3/mmc)", "note": "None was found in each method."}, {"member": "MoS2 (R3m)", "note": "None was found in each method."}, {"member": "Ge4Se3S (P-1)", "note": "None was found in each method."}, {"member": "WS2 (P6_3/mmc)", "note": "None was found in each method."}, {"member": "Ge4SeS3 (P-1)", "note": "A spread carrier makes it less sure in HSE06. None was found in r²SCAN+rVV10 and DD-RSH-CAM.", "HSE06": 1.63}, {"member": "Sb2S3 (Pnma)", "note": "It is (+5/−1) in each method.", "r²SCAN+rVV10": 1.16, "HSE06": 1.14, "DD-RSH-CAM": 1.12}, {"member": "CdS (F-43m)", "note": "It isn't settled in r²SCAN.", "HSE06": 1.5, "DD-RSH-CAM": 1.69}, {"member": "CdS (P6_3mc)", "note": "It isn't settled in r²SCAN+rVV10. It was also given starting structures that our other runs suggested, which other members may have lacked.", "HSE06": 1.61, "DD-RSH-CAM": 1.77}, {"member": "Zn4SeS3 (P-43m)", "note": "It isn't settled in r²SCAN. It has no larger supercell.", "HSE06": 2.63, "DD-RSH-CAM": 2.96}, {"member": "ZnS (F-43m)", "note": "None is counted, though there may be one, in r²SCAN. At a charge of +1 the larger supercell gave no usable energy for its lowest state. It was also given starting structures that our other runs suggested, which other members may have lacked.", "HSE06": 2.86, "DD-RSH-CAM": 3.08}], "agreement": {"margin": 0.05, "all methods": {"on_each_member's_sign": {"agree": 5, "disagree": 0}, "on_each_pair's_order": {"agree": 10, "disagree": 0}}, "DD-RSH-CAM against HSE06": {"on_each_member's_sign": {"agree": 5, "disagree": 0}, "on_each_pair's_order": {"agree": 10, "disagree": 0}, "mean_difference": 0.176, "mean_absolute_difference_as_percent_of_the_mean_size": 9.4, "mean_absolute_difference_in_changes_between_members_as_percent_of_their_mean_size": 16.6}}}, {"quantity": "the acceptor level, at which it turns negative, in eV above the valence-band top", "methods_and_checks": ["Each member is one guest atom in a supercell at one k-point, corrected for the cell's size, and usually by a larger cell in r²SCAN, which in narrow gaps has four. With VASP its structures were searched for in PBEsol and relaxed in r²SCAN, with rVV10 where that is named. The hybrids HSE06 and DD-RSH-CAM, in our DFT code, start mainly from those and from each other's, and r²SCAN's levels are set against HSE06's band edges, so the three aren't independent. Spin–orbit coupling is left out. Where an element has several sites, members may be on different ones. A value that isn't settled is left out, and the members' own records have further doubts. On 104 measured levels r²SCAN was 14% of the gap off on average, which passed our mark. It missed on 3d metals on a site and in Ge. On 105 measured levels HSE06 was 13% of the gap off on average, which passed our mark. It missed on 3d metals on a site, on interstitials and in Ge. On 98 measured levels DD-RSH-CAM was 16% of the gap off on average, which passed our mark. It missed on 3d metals on a site, on interstitials, in Ge, on single acceptors, on interstitial hydrogen and on 3d metals. The tests of the method as it's run here weren't blind: the calculation, and our rules for which values count, were refined after results on those cases had been seen, though nothing was fitted to them. In earlier blind tests against measurement, all three passed our mark on hydrogen and missed it on single donors, and r²SCAN passed it on 3d metals and missed it on single acceptors. A level in the gap is never negative, so the tally of signs says nothing here."], "members": [{"member": "PbS (Fm-3m)", "note": "A hydrogen-like model gives it in each method.", "r²SCAN+rVV10": 0.0, "HSE06": 0.0, "DD-RSH-CAM": 0.0}, {"member": "MoS2 (P6_3/mmc)", "note": "A hydrogen-like model gives it in r²SCAN+rVV10 and HSE06. A spread carrier makes it less sure in DD-RSH-CAM.", "r²SCAN+rVV10": 0.09, "HSE06": 0.09, "DD-RSH-CAM": 0.09}, {"member": "MoS2 (R3m)", "note": "A hydrogen-like model gives it in r²SCAN+rVV10 and HSE06. A spread carrier makes it less sure in DD-RSH-CAM.", "r²SCAN+rVV10": 0.08, "HSE06": 0.08, "DD-RSH-CAM": 0.09}, {"member": "Ge4Se3S (P-1)", "note": "A hydrogen-like model gives it in r²SCAN+rVV10. A spread carrier makes it less sure in HSE06 and DD-RSH-CAM.", "r²SCAN+rVV10": 0.04, "HSE06": 0.17, "DD-RSH-CAM": 0.24}, {"member": "WS2 (P6_3/mmc)", "note": "A hydrogen-like model gives it in r²SCAN+rVV10 and HSE06. A spread carrier makes it less sure in DD-RSH-CAM.", "r²SCAN+rVV10": 0.09, "HSE06": 0.09, "DD-RSH-CAM": 0.11}, {"member": "Ge4SeS3 (P-1)", "note": "It is probably shallower than is given in r²SCAN+rVV10. A spread carrier makes it less sure in HSE06 and DD-RSH-CAM.", "r²SCAN+rVV10": 0.07, "HSE06": 0.17, "DD-RSH-CAM": 0.23}, {"member": "HfS2 (P-3m1)", "r²SCAN+rVV10": 0.58, "HSE06": 0.56, "DD-RSH-CAM": 0.68}, {"member": "Sb2S3 (Pnma)", "note": "It is (+5/−1) in each method.", "r²SCAN+rVV10": 0.66, "HSE06": 0.7, "DD-RSH-CAM": 0.69}, {"member": "CdS (F-43m)", "note": "It rests on a trapped carrier's orbital in r²SCAN.", "r²SCAN": 0.97, "HSE06": 0.83, "DD-RSH-CAM": 1.22}, {"member": "CdS (P6_3mc)", "note": "It rests on a trapped carrier's orbital in r²SCAN+rVV10. It was also given starting structures that our other runs suggested, which other members may have lacked.", "r²SCAN+rVV10": 0.91, "HSE06": 0.81, "DD-RSH-CAM": 1.2}, {"member": "Zn4SeS3 (P-43m)", "note": "It rests on a trapped carrier's orbital in r²SCAN. It has no larger supercell.", "r²SCAN": 0.86, "HSE06": 0.77, "DD-RSH-CAM": 1.19}, {"member": "ZnS (F-43m)", "note": "It rests on a trapped carrier's orbital in r²SCAN. At a charge of +1 the larger supercell gave no usable energy for its lowest state. It was also given starting structures that our other runs suggested, which other members may have lacked.", "r²SCAN": 1.01, "HSE06": 0.86, "DD-RSH-CAM": 1.31}], "agreement": {"margin": 0.05, "all methods": {"on_each_member's_sign": {"agree": 10, "disagree": 0, "too_close_to_tell": 2}, "on_each_pair's_order": {"agree": 49, "disagree": 0, "too_close_to_tell": 17}}, "DD-RSH-CAM against HSE06": {"on_each_member's_sign": {"agree": 11, "disagree": 0, "too_close_to_tell": 1}, "on_each_pair's_order": {"agree": 56, "disagree": 0, "too_close_to_tell": 10}, "mean_difference": 0.16, "mean_absolute_difference_as_percent_of_the_mean_size": 37.8, "mean_absolute_difference_in_changes_between_members_as_percent_of_their_mean_size": 51.7}, "r²SCAN+rVV10 against HSE06": {"on_each_member's_sign": {"agree": 7, "disagree": 0, "too_close_to_tell": 2}, "on_each_pair's_order": {"agree": 25, "disagree": 0, "too_close_to_tell": 11}, "mean_difference": -0.0167, "mean_absolute_difference_as_percent_of_the_mean_size": 14.6, "mean_absolute_difference_in_changes_between_members_as_percent_of_their_mean_size": 22.2}, "r²SCAN against HSE06": {"on_each_member's_sign": {"agree": 3, "disagree": 0}, "on_each_pair's_order": {"agree": 2, "disagree": 0, "too_close_to_tell": 1}, "mean_difference": 0.127, "mean_absolute_difference_as_percent_of_the_mean_size": 15.4, "mean_absolute_difference_in_changes_between_members_as_percent_of_their_mean_size": 66.7}}}, {"quantity": "formation energy from the elements at 0 K, with the Fermi level in mid-gap, in eV", "methods_and_checks": ["The guest comes from its element at 0 K, and any atom that it replaces returns to its own, so no compound limits their chemical potentials. The Fermi level is in the middle of HSE06's gap, and each method has its own lowest charge there. The elements have r²SCAN's structures and magnetic orders in each method, but for weak moments and moves worth under 0.05 eV, and any change that r²SCAN found in a larger supercell is added in each. Unless it's noted otherwise, the r²SCAN and rev-vdW-DF2 values are VASP's, shifted by our DFT code's difference from it on single points in r²SCAN. The HSE06 value comes from the same code and supercells as its levels, with no dispersion forces. The rev-vdW-DF2 value comes from single points in VASP on r²SCAN's structures and spins, at each charge within 0.5 eV of the lowest in r²SCAN. HSE06's and rev-vdW-DF2's formation energies haven't been checked against measurements."], "members": [{"member": "PbS (Fm-3m)", "r²SCAN+rVV10": 1.51, "HSE06": 1.44, "rev-vdW-DF2": 1.4}, {"member": "MoS2 (P6_3/mmc)", "r²SCAN+rVV10": 1.24, "HSE06": 1.11, "rev-vdW-DF2": 1.13}, {"member": "MoS2 (R3m)", "r²SCAN+rVV10": 1.22, "HSE06": 1.09, "rev-vdW-DF2": 1.11}, {"member": "Ge4Se3S (P-1)", "r²SCAN+rVV10": 0.9, "HSE06": 0.89, "rev-vdW-DF2": 0.95}, {"member": "WS2 (P6_3/mmc)", "r²SCAN+rVV10": 1.2, "HSE06": 1.05, "rev-vdW-DF2": 1.13}, {"member": "Ge4SeS3 (P-1)", "r²SCAN+rVV10": 0.89, "HSE06": 0.86, "rev-vdW-DF2": 0.94}, {"member": "HfS2 (P-3m1)", "r²SCAN+rVV10": 2.57, "rev-vdW-DF2": 2.37}, {"member": "Sb2S3 (Pnma)", "r²SCAN+rVV10": 1.22, "HSE06": 1.13, "rev-vdW-DF2": 1.17}, {"member": "CdS (F-43m)", "r²SCAN": 2.5, "HSE06": 2.53, "rev-vdW-DF2": 2.34}, {"member": "CdS (P6_3mc)", "note": "It was also given starting structures that our other runs suggested, which other members may have lacked.", "r²SCAN+rVV10": 2.44, "HSE06": 2.49, "rev-vdW-DF2": 2.28}, {"member": "Zn4SeS3 (P-43m)", "note": "It has no larger supercell.", "r²SCAN": 1.91, "HSE06": 2.03, "rev-vdW-DF2": 1.82}, {"member": "ZnS (F-43m)", "note": "At a charge of +1 the larger supercell gave no usable energy for its lowest state. It was also given starting structures that our other runs suggested, which other members may have lacked.", "r²SCAN": 1.99, "HSE06": 2.1, "rev-vdW-DF2": 1.89}], "agreement": {"margin": 0.1, "all methods": {"on_each_member's_sign": {"agree": 12, "disagree": 0}, "on_each_pair's_order": {"agree": 53, "disagree": 0, "too_close_to_tell": 10}}, "HSE06 against rev-vdW-DF2": {"on_each_member's_sign": {"agree": 11, "disagree": 0}, "on_each_pair's_order": {"agree": 46, "disagree": 0, "too_close_to_tell": 9}, "mean_difference": 0.0509, "mean_absolute_difference_as_percent_of_the_mean_size": 7.2, "mean_absolute_difference_in_changes_between_members_as_percent_of_their_mean_size": 24.2}, "r²SCAN+rVV10 against rev-vdW-DF2": {"on_each_member's_sign": {"agree": 9, "disagree": 0}, "on_each_pair's_order": {"agree": 28, "disagree": 0, "too_close_to_tell": 8}, "mean_difference": 0.0789, "mean_absolute_difference_as_percent_of_the_mean_size": 7.3, "mean_absolute_difference_in_changes_between_members_as_percent_of_their_mean_size": 17.3}, "r²SCAN against rev-vdW-DF2": {"on_each_member's_sign": {"agree": 3, "disagree": 0}, "on_each_pair's_order": {"agree": 2, "disagree": 0, "too_close_to_tell": 1}, "mean_difference": 0.117, "mean_absolute_difference_as_percent_of_the_mean_size": 5.8, "mean_absolute_difference_in_changes_between_members_as_percent_of_their_mean_size": 13.5}}}]}